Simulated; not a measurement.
{"formula": "RbRuO4", "space_group": "I4_1/a", "property": "band gap", "method": {"name": "HSE06, without phonons or spin–orbit coupling", "program": "dft", "known_error": "In our one test on a magnet of a 4d or 5d metal HSE06's gap was about 2 eV wider than the measured one, and in 44 magnetic insulators of 3d metals it missed by 0.7 eV on average."}, "notes": ["An atomic sphere holds only a third to three quarters of a 4d or 5d ion's spin.", "Coordinates of k are in the reciprocal axes of the conventional cell.", "The remaining notes are on the crystal's structure and ground state.", "r²SCAN can choose the wrong magnetic order, or give one to a crystal that really has none."], "caution": "Some of these results are doubtful; see the notes after them.", "structure": {"origin_choice": 2, "cell": {"a": 5.843, "c": 13.138}, "sites": [["Rb", "4a", 0, 0.25, 0.125], ["Ru", "4b", 0, 0.25, 0.625], ["O", "16f", 0.1109, 0.0286, 0.6964]], "relaxed_in": "r²SCAN", "starting_structure": "a calculated one from the Alexandria database"}, "values": {"band_gap_eV": 1.63, "gap_type": "indirect", "valence_top_at": "zone-boundary point k = (0.5, 0, 0.5)", "conduction_bottom_at": "Γ", "least_direct_gap_eV": 1.77, "least_direct_gap_at": "zone-boundary point k = (0, 0, 1)", "sizes_of_the_largest_moments_within_atomic_spheres_μB": {"Ru": 0.38}}, "ground_state": {"method": "r²SCAN", "program": "dft", "energy_above_hull_meV_per_atom": 0, "band_gap_eV": 0.23, "magnetic_order": "antiferromagnetic"}, "notes_on_the_results": {"notes": ["HSE06 can hold up moments and open a false gap in a compound of a 4d or 5d metal that is really a metal, as many ruthenates and molybdates are.", "The remaining notes are on the crystal's structure and ground state.", "The ground state leaves out spin–orbit coupling, which is strong on Ru, and can change or remove the moments, and with them the order and any gap."]}, "run_times": {"this_property": ["HSE06 single point with band energies, 2 runs (12 atoms, 32 k-points, bands at 5 k-points, spin-polarised): 22 to 27 s each on 16 vCPUs (AMD EPYC)."]}}